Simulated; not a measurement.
{"series": "A metal's adatom takes a ligand from the terrace and desorbs (the metal and its face: Ru on Ru(10-10); the element that it takes: Cl; its other ligands, which are O atoms: 2; the atoms of that element on the cell's terrace: 6)", "what_changes": "the atoms of that element that it already has", "about": "These values are gathered from the members' own records, and the series may have further members that aren't given here. A pair of members is compared in the methods that have both. The methods disagree on it if two put it in opposite orders, each by more than any stated margin, and it's otherwise too close to tell if one is within that margin. Signs are counted likewise. A percentage is null where the mean size is within the margin. Agreement between methods doesn't show that they're right.", "quantities": [{"quantity": "the barrier to the ligand's uptake, from the lowest earlier minimum, in eV", "methods_and_checks": ["Plane-wave PAW DFT on slabs in the DFT code, with no zero-point terms. A learned potential proposed the structures, r²SCAN+rVV10 converged them, and any other method is a single point on those. This sort of step hasn't been checked against measurements. In a related check of 14 measured bonds of H, O, Cl and I atoms to metals, r²SCAN+rVV10 overbound by a mean 12% (28% in the four with a halogen), where RPBE erred by 5%. RPBE has no dispersion term, so can put a state that dispersion binds, as it does a large adsorbed molecule, far too high. The methods' agreement is therefore also counted without it. Each member's path starts from just one arrangement. So a difference of several tenths of an eV, or as much as a barrier itself, may only reflect the side from which the ligand comes, or a missed path."], "members": [{"member": "0", "note": "Its own record lists a doubt.", "r²SCAN+rVV10": 0.52, "rev-vdW-DF2": 0.44, "RPBE": 0.22}, {"member": "1", "note": "Its own record lists a doubt. Its saddle is very loose, or another motion's. The barrier counts from before a move of 1.6 Å to the path's start, whose own saddle wasn't located. Its path ends 0.70 eV above the lowest adsorbed product found.", "r²SCAN+rVV10": 0.78, "rev-vdW-DF2": 0.77, "RPBE": 0.96}], "agreement": {"margin": 0.03, "all methods but RPBE": {"on_each_member's_sign": {"agree": 2, "disagree": 0}, "on_each_pair's_order": {"agree": 1, "disagree": 0}}, "all methods": {"on_each_member's_sign": {"agree": 2, "disagree": 0}, "on_each_pair's_order": {"agree": 1, "disagree": 0}}, "rev-vdW-DF2 against r²SCAN+rVV10": {"on_each_member's_sign": {"agree": 2, "disagree": 0}, "on_each_pair's_order": {"agree": 1, "disagree": 0}, "mean_difference": -0.045, "mean_absolute_difference_as_percent_of_the_mean_size": 6.9, "mean_absolute_difference_in_changes_between_members_as_percent_of_their_mean_size": 26.9}, "RPBE against r²SCAN+rVV10": {"on_each_member's_sign": {"agree": 2, "disagree": 0}, "on_each_pair's_order": {"agree": 1, "disagree": 0}, "mean_difference": -0.06, "mean_absolute_difference_as_percent_of_the_mean_size": 36.9, "mean_absolute_difference_in_changes_between_members_as_percent_of_their_mean_size": 184.6}}}, {"quantity": "the reaction energy of the ligand's uptake, to the lowest adsorbed product found, in eV", "methods_and_checks": ["Plane-wave PAW DFT on slabs in the DFT code, with no zero-point terms. A learned potential proposed the structures, r²SCAN+rVV10 converged them, and any other method is a single point on those. This sort of step hasn't been checked against measurements. In a related check of 14 measured bonds of H, O, Cl and I atoms to metals, r²SCAN+rVV10 overbound by a mean 12% (28% in the four with a halogen), where RPBE erred by 5%. RPBE has no dispersion term, so can put a state that dispersion binds, as it does a large adsorbed molecule, far too high. The methods' agreement is therefore also counted without it."], "members": [{"member": "0", "note": "Its own record lists a doubt.", "r²SCAN+rVV10": 0.33, "rev-vdW-DF2": 0.22, "RPBE": -0.19}, {"member": "1", "note": "Its own record lists a doubt.", "r²SCAN+rVV10": 0.07, "rev-vdW-DF2": 0.06, "RPBE": 0.29}], "agreement": {"margin": 0.03, "all methods but RPBE": {"on_each_member's_sign": {"agree": 2, "disagree": 0}, "on_each_pair's_order": {"agree": 1, "disagree": 0}}, "all methods": {"on_each_member's_sign": {"agree": 1, "disagree": 1}, "on_each_pair's_order": {"agree": 0, "disagree": 1}}, "rev-vdW-DF2 against r²SCAN+rVV10": {"on_each_member's_sign": {"agree": 2, "disagree": 0}, "on_each_pair's_order": {"agree": 1, "disagree": 0}, "mean_difference": -0.06, "mean_absolute_difference_as_percent_of_the_mean_size": 30.0, "mean_absolute_difference_in_changes_between_members_as_percent_of_their_mean_size": 38.5}, "RPBE against r²SCAN+rVV10": {"on_each_member's_sign": {"agree": 1, "disagree": 1}, "on_each_pair's_order": {"agree": 0, "disagree": 1}, "mean_difference": -0.15, "mean_absolute_difference_as_percent_of_the_mean_size": 185.0, "mean_absolute_difference_in_changes_between_members_as_percent_of_their_mean_size": 284.6}}}, {"quantity": "the desorption energy of the lowest adsorbed product found, in eV", "methods_and_checks": ["Plane-wave PAW DFT on slabs in the DFT code, with no zero-point terms. A learned potential proposed the structures, r²SCAN+rVV10 converged them, and any other method is a single point on those. This sort of step hasn't been checked against measurements. In a related check of 14 measured bonds of H, O, Cl and I atoms to metals, r²SCAN+rVV10 overbound by a mean 12% (28% in the four with a halogen), where RPBE erred by 5%. RPBE has no dispersion term, so can put a state that dispersion binds, as it does a large adsorbed molecule, far too high. The methods' agreement is therefore also counted without it."], "members": [{"member": "0", "note": "Its own record lists a doubt.", "r²SCAN+rVV10": 5.41, "rev-vdW-DF2": 4.97, "RPBE": 3.0}, {"member": "1", "note": "Its own record lists a doubt.", "r²SCAN+rVV10": 6.1, "rev-vdW-DF2": 5.45, "RPBE": 2.66}], "agreement": {"margin": 0.03, "all methods but RPBE": {"on_each_member's_sign": {"agree": 2, "disagree": 0}, "on_each_pair's_order": {"agree": 1, "disagree": 0}}, "all methods": {"on_each_member's_sign": {"agree": 2, "disagree": 0}, "on_each_pair's_order": {"agree": 0, "disagree": 1}}, "rev-vdW-DF2 against r²SCAN+rVV10": {"on_each_member's_sign": {"agree": 2, "disagree": 0}, "on_each_pair's_order": {"agree": 1, "disagree": 0}, "mean_difference": -0.545, "mean_absolute_difference_as_percent_of_the_mean_size": 9.5, "mean_absolute_difference_in_changes_between_members_as_percent_of_their_mean_size": 30.4}, "RPBE against r²SCAN+rVV10": {"on_each_member's_sign": {"agree": 2, "disagree": 0}, "on_each_pair's_order": {"agree": 0, "disagree": 1}, "mean_difference": -2.92, "mean_absolute_difference_as_percent_of_the_mean_size": 50.8, "mean_absolute_difference_in_changes_between_members_as_percent_of_their_mean_size": 149.3}}}, {"quantity": "the reaction energy, to the product in the gas, in eV", "methods_and_checks": ["Plane-wave PAW DFT on slabs in the DFT code, with no zero-point terms. A learned potential proposed the structures, r²SCAN+rVV10 converged them, and any other method is a single point on those. This sort of step hasn't been checked against measurements. In a related check of 14 measured bonds of H, O, Cl and I atoms to metals, r²SCAN+rVV10 overbound by a mean 12% (28% in the four with a halogen), where RPBE erred by 5%. RPBE has no dispersion term, so can put a state that dispersion binds, as it does a large adsorbed molecule, far too high. The methods' agreement is therefore also counted without it."], "members": [{"member": "0", "note": "Its own record lists a doubt.", "r²SCAN+rVV10": 5.74, "rev-vdW-DF2": 5.19, "RPBE": 2.81}, {"member": "1", "note": "Its own record lists a doubt.", "r²SCAN+rVV10": 6.17, "rev-vdW-DF2": 5.51, "RPBE": 2.95}], "agreement": {"margin": 0.03, "all methods but RPBE": {"on_each_member's_sign": {"agree": 2, "disagree": 0}, "on_each_pair's_order": {"agree": 1, "disagree": 0}}, "all methods": {"on_each_member's_sign": {"agree": 2, "disagree": 0}, "on_each_pair's_order": {"agree": 1, "disagree": 0}}, "rev-vdW-DF2 against r²SCAN+rVV10": {"on_each_member's_sign": {"agree": 2, "disagree": 0}, "on_each_pair's_order": {"agree": 1, "disagree": 0}, "mean_difference": -0.605, "mean_absolute_difference_as_percent_of_the_mean_size": 10.2, "mean_absolute_difference_in_changes_between_members_as_percent_of_their_mean_size": 25.6}, "RPBE against r²SCAN+rVV10": {"on_each_member's_sign": {"agree": 2, "disagree": 0}, "on_each_pair's_order": {"agree": 1, "disagree": 0}, "mean_difference": -3.08, "mean_absolute_difference_as_percent_of_the_mean_size": 51.6, "mean_absolute_difference_in_changes_between_members_as_percent_of_their_mean_size": 67.4}}}]}